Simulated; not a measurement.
{"formula": "LiLaF4", "space_group": "I4_1/a", "property": "refractive index and optical absorption", "method": {"name": "r²SCAN by independent particles, moved to HSE06's gap, without excitons, local fields, phonons or spin–orbit coupling", "program": "dft", "known_error": "In our tests on 54 crystals with direct gaps over 1.2 eV, it missed the refractive index measured below the gap by 3% on average, while Abbe numbers were about a quarter too high, and absorption near the edge was often only half the measured."}, "notes": ["r²SCAN misplaces the f levels of La, so the transitions from or to them are unreliable.", "The onsets rest on HSE06's gap, which is too narrow in such halides, and leave out excitons, which lower a real edge and so take back part of that error. In our tests on five, that gap lay from 1.5 eV under the measured edge of absorption to 0.3 above it.", "Coordinates of k are in the reciprocal axes of the conventional cell.", "The remaining notes are on the crystal's structure and ground state.", "The gap of a halide in r²SCAN is typically 25 to 35% too narrow, by our tests."], "caution": "Some of these results are doubtful; see the notes after them.", "values": {"refractive_index_at_long_wavelengths": 1.49, "electronic_permittivity": 2.21, "refractive_index_at_589_nm": 1.49, "refractive_index_at_589_nm_by_polarisation": {"across c": 1.49, "along c": 1.51}, "birefringence_at_long_wavelengths": 0.02, "birefringence_at_589_nm": 0.021, "abbe_number": 100, "onset_of_direct_absorption_at_1_per_μm_eV": 9.93, "onset_above_band_gap_eV": 0.0, "onset_of_direct_absorption_at_10_per_μm_eV": 9.97, "direct_absorption_at_589_nm_per_μm": 0, "efficiency_of_an_ideal_solar_cell_0.5_μm_thick_by_direct_absorption_percent": 0.0}, "structure": {"origin_choice": 2, "cell": {"a": 5.313, "c": 11.644}, "sites": [["Li", "4a", 0, 0.25, 0.125], ["La", "4b", 0, 0.25, 0.625], ["F", "16f", 0.1503, 0.0228, 0.7957]], "relaxed_in": "r²SCAN", "starting_structure": "a calculated one, made by putting other elements into a structure from the Materials Project or the Crystallography Open Database and relaxing it with the learned potential PET-OMat"}, "ground_state": {"method": "r²SCAN", "program": "dft", "energy_above_hull_meV_per_atom": 43, "magnetic_order": "none"}, "notes_on_the_results": {"notes": ["Every transition is moved up by 2.33 eV, which makes the least direct gap 9.93 eV, as in HSE06. That is also its band gap.", "The transition across r²SCAN's least direct gap, at a point near k = (0.21, 0.01, 0), is weak: its Kane energy 2|p|²/m is 0.02 eV, as a mean over polarisations. That is summed over the 3 transitions within about 0.03 eV of the lowest. The first transition at that point whose mean Kane energy is 1 eV or more lies 1.59 eV higher. But absorption is strong just above that gap, so the transition across the least direct gap doesn't describe the edge.", "Up to 17 eV, the mean ε₂, smoothed by 0.1 eV, has peaks of 1.2 at 10.3 eV and 4.3 at 14.1 eV.", "Spin–orbit coupling, which is left out, narrows the band gap by 0.09 eV, and may move the onsets by as much.", "The remaining notes are on the crystal's structure and ground state.", "Learned potentials relaxed some other structures of this formula and put them higher, and DFT didn't calculate them, so one may still be lower."]}, "run_times": {"this_property": ["HSE06 single point with band energies (12 atoms, 32 k-points, bands at 4 k-points): 9 s on 16 vCPUs (AMD EPYC).", "r²SCAN single point with independent-particle optics (12 atoms, 128 k-points, 110 bands, k·p interpolation between the k-points): 23 s on 4 vCPUs (Intel Xeon).", "r²SCAN single point with independent-particle optics (12 atoms, 128 k-points, 1 k-point for the optics, 54 empty bands): 8 s on 4 vCPUs (Intel Xeon).", "Together these used 4.5 vCPU-minutes."]}}